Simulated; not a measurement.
{"formula": "Hf3GeO8", "space_group": "I-42m", "property": "Bader charges", "method": {"name": "r²SCAN, with Bader's analysis of the density", "program": "our DFT code", "known_error": "In our tests on over 100 crystals, our DFT code's and VASP's mean charges of an element differed by 0.01 e in the median, and by about 0.3 e at most, in perchlorates, where our DFT code's match a calculation with all the electrons."}, "notes": ["Sites are numbered by element in the order of the structure's list, and are given only where an element's atoms differ by 0.05 e or more.", "A Bader charge is not an oxidation state: in a salt it's usually smaller, and in an alloy it also counts how the atoms share the space.", "Our own script averages the atoms' charges, and gives any maximum of the density on a bond between two like atoms of a non-metal or metalloid to those atoms.", "The values leave out spin–orbit coupling.", "The remaining notes are on the crystal's structure and ground state.", "The gap in r²SCAN is typically 20 to 30% too narrow, by our tests."], "structure": {"cell": {"a": 4.984, "c": 10.441}, "sites": [["Hf", "2a", 0, 0, 0], ["Hf", "4d", 0, 0.5, 0.25], ["Ge", "2b", 0, 0, 0.5], ["O", "8i", 0.1966, 0.1966, 0.1599], ["O", "8i", 0.2148, 0.2148, 0.4113]], "relaxed_in": "r²SCAN", "starting_structure": "a calculated one from the Materials Project"}, "values": {"mean_charges_e": {"Hf": 2.75, "Ge": 2.5, "O": -1.34}, "charges_of_unlike_sites_e": {"Hf1": 2.79, "Hf2": 2.73}, "mean_basin_volumes_Å3": {"Hf": 9.8, "Ge": 6.8, "O": 11.7}}, "ground_state": {"method": "r²SCAN", "program": "our DFT code", "energy_above_hull_meV_per_atom": 12, "magnetic_order": "none"}, "run_times": {"this_property": ["Our DFT code, r²SCAN single point with Bader charges (12 atoms, 288 k-points): 28 s on 4 vCPUs (AMD EPYC)."]}}